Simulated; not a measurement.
{"formula": "SrI2", "space_group": "Pnma", "property": "band gap under pressure", "method": {"name": "r²SCAN+rVV10, from cells of slightly less and more volume with the shape and atoms relaxed, at 0 K", "program": "dft", "known_error": "In our tests of r²SCAN on nine mostly stiff crystals without moments, the gap's dE/d ln V was on average 1.0 eV from the measured one and its dE/dP 7 meV per GPa, though a soft crystal's error per GPa can be many times that."}, "notes": ["The slopes leave out spin–orbit coupling, which can change them.", "The remaining notes are on the crystal's structure and ground state.", "The gap of a halide in r²SCAN+rVV10 is typically 25 to 35% too narrow, by our tests.", "With spin–orbit coupling a gap in r²SCAN+rVV10 is usually too narrow, so it needn't be nearer the real one than the gap without."], "structure": {"cell": {"a": 12.339, "b": 4.886, "c": 8.42}, "sites": [["Sr", "4c", 0.1712, 0.25, 0.13], ["I", "4c", 0.3808, 0.25, 0.8816], ["I", "4c", 0.3931, 0.25, 0.3726]], "relaxed_in": "r²SCAN+rVV10", "starting_structure": "a measured one from the Crystallography Open Database"}, "values": {"gap_slope_with_pressure_meV_per_GPa": -109, "gap_slope_with_log_volume_eV": 2.05, "least_direct_gap_slope_with_log_volume_eV": 2.05, "hydrostatic_bulk_modulus_GPa": 18.8}, "ground_state": {"method": "r²SCAN+rVV10", "program": "dft", "energy_above_hull_meV_per_atom": 0, "band_gap_eV": 4.13, "band_gap_with_spin_orbit_eV": 3.92, "magnetic_order": "none"}, "notes_on_the_results": {"notes": ["With 2% less and more volume (steps of 0.02 in ln V), and the shape and atoms relaxed, the pressure changes by +0.40 and −0.36 GPa, which is a bulk modulus of 18.8 GPa. Each 1% of volume changes a by 0.29%, b by 0.49% and c by 0.22%.", "The r²SCAN+rVV10 gap changes by −42 meV when squeezed and by +40 meV when stretched, so dE/d ln V is 2.05 eV and dE/dP is −109.3 meV per GPa.", "The gap stays direct, so the least direct gap has nearly the same slope."]}, "run_times": {"this_property": ["r²SCAN+rVV10 relaxation in a fixed cell, 6 runs (12 atoms, 96 k-points): from 10 s (1 step) to 21 s (4 steps) on 16 vCPUs (AMD EPYC), summing to 91 s.", "r²SCAN+rVV10 single point with band energies, 3 runs (12 atoms, 24 k-points, bands at 27 k-points): 9 to 10 s each on 16 vCPUs (AMD EPYC), summing to 29 s.", "Together these used 32 vCPU-minutes."]}}